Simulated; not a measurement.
{"formula": "CeY2UO8", "space_group": "Pmmm", "property": "effective masses", "method": {"name": "r²SCAN without spin–orbit coupling or phonons, as the bare bands' conductivity masses, averaged over each edge's carriers at 300 K", "program": "The DFT code and BoltzTraP2 26.3.1"}, "notes": ["A carrier's mass is the harmonic mean over directions.", "The distance to the next band is the least at one k-point, among the states within 0.1 eV of the edge.", "Values are capped at 50 mₑ. A heavier mass is only rough, and the interpolation's noise can make it far too light.", "In reality an actinide's 5f bands are much changed by spin–orbit coupling and by correlation, which are left out, so the figures for any edge that is made of them are only a rough guide.", "Coordinates of k are in the reciprocal axes of the conventional cell.", "The remaining notes are on the crystal's structure and ground state.", "Where empty 5f levels set the gap, that in r²SCAN can be far narrower than a hybrid functional's, and we haven't tested it against measurement."], "caution": "Some of these results are doubtful; see the notes after them.", "values": {"electron_mass_mₑ": 3.6, "electron_masses_by_direction_mₑ": {"along a": 1.3, "along b": 24, "along c": "over 50"}, "electron_density_of_states_mass_mₑ": 7.2, "effective_density_of_conduction_states_at_300_K_per_cm3": 4.9e+20, "conduction_bottom_at": "zone-boundary point k = (0.5, 0, 0)", "distance_to_the_next_conduction_band_eV": 0.04, "hole_mass_mₑ": 1.0, "hole_masses_by_direction_mₑ": {"along a": 0.74, "along c": 0.81, "along b": 3.2}, "hole_density_of_states_mass_mₑ": 1.2, "effective_density_of_valence_states_at_300_K_per_cm3": 3.3e+19, "valence_top_at": "zone-boundary point k = (0.5, 0, 0)", "distance_to_the_next_valence_band_eV": 0.31}, "structure": {"cell": {"a": 3.79, "b": 5.347, "c": 7.529}, "sites": [["Ce", "1a", 0, 0, 0], ["Y", "2t", 0.5, 0.5, 0.25], ["U", "1c", 0, 0, 0.5], ["O", "2o", 0.5, 0.2488, 0], ["O", "2p", 0.5, 0.2317, 0.5], ["O", "4u", 0, 0.2399, 0.2692]], "relaxed_in": "r²SCAN", "starting_structure": "a calculated one from the Alexandria database"}, "ground_state": {"method": "r²SCAN", "program": "dft", "energy_above_hull_meV_per_atom": 8, "magnetic_order": "none"}, "notes_on_the_results": {"notes": ["Electrons, whose edge lies at the zone-boundary point k = (0.5, 0, 0): 1.27 mₑ along a, 24.3 along b and 250 along c, with a harmonic mean of 3.60. Their density-of-states mass, with all bands and valleys, is 7.21 mₑ. At the edge's own wavevector, the next band lies 0.29 eV higher. Among the states within 0.1 eV of the edge, that vertical distance falls to about 0.04 eV.", "The conduction band may be cerium's 4f, which r²SCAN misplaces."], "on_the_method": {"known_error": "We have no test on bands as narrow as its electrons', whose masses depend strongly on the functional, and whose real carriers often hop as small polarons."}}, "run_times": {"this_property": ["r²SCAN single point with band energies (12 atoms, 60 k-points, bands at 69 k-points): 11 s on 4 vCPUs (AMD EPYC).", "r²SCAN single point with band energies, 4 runs (12 atoms, 60 k-points): from 9 s (bands at 241 k-points) to 14 s (bands at 320 k-points) on 16 vCPUs (Intel Xeon), summing to 44 s.", "BoltzTraP2, band interpolation and Boltzmann transport (12 atoms, 8 bands, 537 irreducible k-points): 9 s on 4 vCPUs (AMD EPYC).", "Together these used 13 vCPU-minutes."]}}